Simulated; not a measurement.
{"formula": "C18H12BrN5O", "space_group": "P-1", "property": "relaxed structure and formation energy", "method": {"name": "r²SCAN+rVV10", "program": "dft", "known_error": "On molecular and organic crystals with hydrogen in our tests, none with a Hubbard U, it put 14 formation energies 0.1 eV per atom below their measured enthalpies, and made volumes 5% too small, on average. Its competing phases and elements may have used any of our builds. Put on one zero, their energies agreed within 0.13 meV per atom in nine of ten, but about one magnetic run in fifty ended in another state."}, "notes": ["The hull is built from a list of measured and predicted phases of these elements, in the same method. Most of those were relaxed by a learned potential and then loosely by DFT, which in a few left the potential's cell as it was.", "The formation energy leaves out zero-point energy, which matters with so much hydrogen.", "The cohesive energy is relative to free atoms, and not to free molecules.", "An organic compound can lie far above the hull and still keep, since its bonds change only over high barriers.", "The groups are judged by their atoms' distances, and leave out bonds to metals.", "A label such as C1 counts that element's sites, in the structure's order.", "The formation energy is relative to graphite, H₂ molecules, O₂ molecules, N₂ molecules and solid Br₂.", "Our list of phases has no other structure of this formula, so none was compared.", "In a crystal of molecules, the gap in r²SCAN+rVV10 was typically 35 to 45% narrower than by G₀W₀ in our tests."], "values": {"formation_energy_eV_per_atom": 0.047, "energy_above_hull_meV_per_atom": 323, "cohesive_energy_eV_per_atom": 5.23, "band_gap_eV": 3.35, "gap_is_direct": false, "least_direct_gap_eV": 3.39, "density_g_per_cm3": 1.7, "volume_Å3_per_atom": 10.4, "magnetic_order": "none", "covalent_groups_of_non_metals_per_formula_unit": {"C18H12BrN5O": 1}, "dimensions_of_bonding": 0, "is_polar": false, "nearest_neighbours_Å": {"C–H": 1.08, "C–N": 1.15, "C–O": 1.22, "N–N": 1.29, "C–C": 1.38, "C–Br": 1.9}, "neighbours": {"C1": "2 N at 1.32 and 1.34 Å (109° apart) and 1 C at 1.49 Å", "C2 and C3": "1 H at 1.09 Å and 3 C at 1.46 to 1.56 Å", "C4 and C15": "3 C at 1.39 to 1.51 Å", "C5": "1 O at 1.22 Å and 2 C at 1.48 and 1.52 Å", "C6": "2 C at 1.39 and 1.40 Å and 1 N at 1.41 Å", "C7, C10, C11, C12, C13, C14, C16 and C18": "1 H at 1.08 Å and 2 C at 1.38 to 1.40 Å (C–C–C 118 to 121°)", "C8": "2 H at 1.09 and 1.10 Å (107° apart) and 2 C at 1.52 and 1.53 Å (C–C–C 112°)", "C9": "1 N at 1.15 Å and 1 C at 1.46 Å (N–C–C 178°)", "C17": "2 C at 1.39 Å (122° apart) and 1 Br at 1.90 Å", "H1, H2, H3, H4, H5, H6, H7, H8, H9, H10, H11 and H12": "1 C at 1.08 to 1.10 Å", "O": "1 C at 1.22 Å", "N1": "1 C at 1.32 Å and 1 N at 1.35 Å (C–N–N 105°)", "N2 and N4": "2 N at 1.29 to 1.35 Å (106 to 112° apart)", "N3": "2 C at 1.34 and 1.41 Å and 1 N at 1.34 Å", "N5": "1 C at 1.15 Å", "Br": "1 C at 1.90 Å"}, "lowest_mixture_of_other_formulas": [{"formula": "C", "share_of_atoms": 0.446}, {"formula": "NH4Br", "space_group": "P-43m", "share_of_atoms": 0.162, "formation_energy_eV_per_atom": -0.6, "structure_is_from": "the Materials Project"}, {"formula": "NH4CH2O2N", "space_group": "Ibam", "share_of_atoms": 0.149, "formation_energy_eV_per_atom": -0.731, "structure_is_from": "the Materials Project"}, {"formula": "C3H6N6", "space_group": "P2_1/c", "share_of_atoms": 0.135, "formation_energy_eV_per_atom": -0.23}, {"formula": "NH3", "space_group": "P2_13", "share_of_atoms": 0.108, "formation_energy_eV_per_atom": -0.365, "structure_is_from": "the Materials Project"}], "energy_above_that_mixture_meV_per_atom": 323}, "structure": {"cell": {"a": 6.706, "b": 7.824, "c": 15.128, "alpha": 87.2, "beta": 84.18, "gamma": 77.11}, "sites": [["C", "2i", 0.0344, 0.4647, 0.2014], ["C", "2i", 0.0506, 0.693, 0.7728], ["C", "2i", 0.0824, 0.1406, 0.1806], ["C", "2i", 0.1611, 0.1793, 0.0862], ["C", "2i", 0.1794, 0.9814, 0.3241], ["C", "2i", 0.1986, 0.3437, 0.0596], ["C", "2i", 0.2109, 0.0486, 0.0233], ["C", "2i", 0.2583, 0.0558, 0.2363], ["C", "2i", 0.2639, 0.6652, 0.7928], ["C", "2i", 0.2534, 0.8343, 0.4688], ["C", "2i", 0.284, 0.3792, 0.9752], ["C", "2i", 0.293, 0.0821, 0.9378], ["C", "2i", 0.3306, 0.2468, 0.9139], ["C", "2i", 0.3231, 0.233, 0.5774], ["C", "2i", 0.3297, 0.8882, 0.385], ["C", "2i", 0.3854, 0.7498, 0.5294], ["C", "2i", 0.4042, 0.2828, 0.4946], ["C", "2i", 0.4578, 0.146, 0.6372], ["H", "2i", -0.0141, 0.0456, 0.1796], ["H", "2i", 0.0509, 0.7146, 0.7009], ["H", "2i", 0.089, 0.8604, 0.486], ["H", "2i", 0.1872, 0.9186, 0.0421], ["H", "2i", 0.1593, 0.2585, 0.5955], ["H", "2i", 0.314, 0.5078, 0.9588], ["H", "2i", 0.3319, -0.0227, 0.8905], ["H", "2i", 0.3529, 0.1484, 0.2481], ["H", "2i", 0.3272, 0.7098, 0.5946], ["H", "2i", 0.3584, 0.9484, 0.1991], ["H", "2i", 0.3971, 0.2741, 0.8478], ["H", "2i", 0.3927, 0.1045, 0.701], ["O", "2i", -0.0053, 1.0002, 0.3443], ["N", "2i", 0.0176, 0.6104, 0.2442], ["N", "2i", 0.1212, 0.71, 0.1898], ["N", "2i", 0.1445, 0.4755, 0.1231], ["N", "2i", 0.1982, 0.6311, 0.1168], ["N", "2i", 0.432, 0.6491, 0.8087], ["Br", "2i", 0.2259, 0.4005, 0.4105]], "relaxed_in": "r²SCAN+rVV10", "before_relaxation": {"source": "a measured one from the Crystallography Open Database", "space_group": "P-1", "cell": {"a": 6.76, "b": 7.753, "c": 15.097, "alpha": 85.32, "beta": 83.59, "gamma": 77.66}, "sites": [["C", "2i", 0.0356, 0.4529, 0.203], ["C", "2i", 0.0472, 0.7043, 0.7718], ["C", "2i", 0.0887, 0.1318, 0.1844], ["C", "2i", 0.1631, 0.1744, 0.0922], ["C", "2i", 0.1873, 0.9759, 0.3265], ["C", "2i", 0.1991, 0.3396, 0.0641], ["C", "2i", 0.2071, 0.0511, 0.0299], ["C", "2i", 0.2536, 0.0526, 0.2396], ["C", "2i", 0.254, 0.6788, 0.7955], ["C", "2i", 0.2702, 0.8344, 0.4702], ["C", "2i", 0.2802, 0.3759, 0.9813], ["C", "2i", 0.2853, 0.0882, 0.9469], ["C", "2i", 0.3262, 0.2508, 0.9223], ["C", "2i", 0.3329, 0.2339, 0.578], ["C", "2i", 0.3346, 0.8821, 0.3868], ["C", "2i", 0.397, 0.7528, 0.5293], ["C", "2i", 0.4051, 0.2809, 0.4944], ["C", "2i", 0.4588, 0.1527, 0.6367], ["H", "2i", 0.004, 0.0443, 0.1828], ["H", "2i", 0.0498, 0.7256, 0.7068], ["H", "2i", 0.1313, 0.8592, 0.4879], ["H", "2i", 0.1823, 0.9385, 0.0453], ["H", "2i", 0.1935, 0.2589, 0.5945], ["H", "2i", 0.3044, 0.4883, 0.965], ["H", "2i", 0.3121, 0.0018, 0.9055], ["H", "2i", 0.3279, 0.1426, 0.2489], ["H", "2i", 0.3467, 0.7199, 0.5867], ["H", "2i", 0.347, 0.9609, 0.207], ["H", "2i", 0.3854, 0.2744, 0.8652], ["H", "2i", 0.4076, 0.1192, 0.6938], ["O", "2i", 0.0087, 0.9878, 0.3488], ["N", "2i", 0.0154, 0.5938, 0.2443], ["N", "2i", 0.1199, 0.695, 0.1921], ["N", "2i", 0.1466, 0.4652, 0.1278], ["N", "2i", 0.2014, 0.6189, 0.1203], ["N", "2i", 0.4097, 0.6713, 0.8125], ["Br", "2i", 0.2274, 0.3955, 0.4136]]}}, "measured": ["Measured at an unlisted temperature: a = 6.760 Å, b = 7.753 Å, c = 15.097 Å, α = 85.32°, β = 83.59° and γ = 77.66° (Huang et al., Organic & biomolecular chemistry, 2010; COD 7153474). The relaxed volume is 0.3% larger. In the measured cell, the relaxed fractional coordinates put every atom but H within 0.21 Å of its measured place, and every H within 0.31 Å. A measured place of H is often rough, above all where it was found with X-rays, which hardly see H and put it too near the atom that it is bonded to. One C atom's nearest N in the measured crystal lies at 1.10 Å, and in the relaxed one those two lie 1.15 Å apart. One C atom's 2 nearest C in the measured crystal lie at a mean of 1.34 Å, and in the relaxed one the same atoms lie at a mean of 1.39 Å. Either the calculation or the measurement may be at fault, since published coordinates are often much less sure than the cell."], "notes_on_the_results": {"notes": ["DFT reaches this structure both by itself and after a learned potential has taken the relaxation's first steps. No distortion of lower symmetry was looked for, except any that an order of spins or orbitals brings, so the crystal may be unstable against one.", "The strongest bonds, judged by their lengths, form separate C₁₈H₁₂ON₅Br groups, and the shortest contact between those is H–H at 2.20 Å. Between atoms other than H it is N–N at 3.06 Å.", "No moments survive from a start with parallel spins.", "The band gap is indirect, from the zone-boundary point k = (0, 0.5, 0) to Γ. The least direct gap lies at a point near k = (0.1, −0.23, 0.21). Here k is in the reciprocal axes of the conventional cell."]}, "run_times": {"relaxation_and_ground_state": ["The learned potential PET-MAD, first guess at the structure, which DFT may not use (74 atoms): 28 s on 4 vCPUs (Intel Xeon).", "r²SCAN+rVV10 single point, 2 runs (74 atoms, spin-polarised): 11 s (12 k-points) and 16 s (18 k-points) on 16 vCPUs (AMD EPYC).", "r²SCAN+rVV10 relaxation, 4 runs (74 atoms): from 19 s (12 k-points, 6 steps) to 51 s (12 k-points, 15 steps) on 16 vCPUs, summing to 2.0 min.", "r²SCAN+rVV10 single point with band energies, 3 runs (74 atoms, 18 k-points): from 11 s (bands at 15 k-points) to 24 s (bands at 59 k-points) on 16 vCPUs (AMD EPYC), summing to 54 s.", "Together these used 56 vCPU-minutes."]}}